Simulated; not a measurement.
{"formula": "ZnSO4", "space_group": "F-43m", "property": "large polarons", "method": {"name": "r²SCAN, by Fröhlich's model and Feynman's solution of it, from the band masses, the Born charges and the vibrations at Γ", "program": "dft", "known_error": "In our tests on six simple semiconductors and halides, the electrons' coupling lay within 20% of the value that follows from measurements in five (listed by Devreese, arXiv:cond-mat/0004497) and was half of it in CuCl (whose measured phonon we took from memory), and holes, edges of d or f bands and compounds of Pb, Bi or Po weren't tested."}, "notes": ["Masses are in electron masses, at the polar phonons' energy from each band edge, and α is the Fröhlich coupling. The model leaves out short-range forces, which can trap a carrier whatever its α.", "The remaining notes are on the crystal's structure and ground state.", "A real form can lie above another if it is made at high pressure or temperature. DFT can also misrank two forms, as r²SCAN puts rutile above anatase, and hcp Co above bcc.", "The gap in r²SCAN is typically 20 to 30% too narrow, by our tests."], "caution": "Some of these results are doubtful; see the notes after them.", "values": {"electron_frohlich_coupling": null, "electron_polaron_binding_meV": null, "electron_polaron_mass_m_e": null, "hole_frohlich_coupling": null, "hole_polaron_binding_meV": null, "hole_polaron_mass_m_e": null, "mean_longitudinal_polar_phonon_meV": null}, "structure": {"cell": {"a": 7.789}, "sites": [["Zn", "4a", 0, 0, 0], ["S", "4c", 0.25, 0.25, 0.25], ["O", "16e", 0.1414, 0.1414, 0.1414]], "relaxed_in": "r²SCAN", "starting_structure": "a calculated one from the Materials Project"}, "ground_state": {"method": "r²SCAN", "program": "dft", "energy_above_hull_meV_per_atom": 97, "magnetic_order": "none"}, "notes_on_the_results": {"notes": ["A vibration at Γ is imaginary, at 123i cm⁻¹, so the crystal would distort. That vibration's kinetic energy is 100% O.", "ε∞ is 1.99. What follows is for the undistorted crystal, and leaves out any vibration that stays imaginary with the long wave's own field. By the others, 1/ε∞ − 1/ε₀, as a mean over directions, is 0.235. The longitudinal polar modes that screen most lie between 36 and 159 meV. One mean stands for them only roughly. Of all this, only ε∞ counts as a value.", "Electrons, at Γ: the conductivity mass is 0.53, and α uses ⟨√m⟩² = 0.53. Summed over the polar modes, α is 2.69, and with a mean phonon of 62 meV the length √(ħ/2mω) is 10.8 Å. The polaron is bound by 172 meV, and its mass is 0.91. None of these numbers for the electrons counts as a value, since the crystal would distort.", "Holes, at L: the conductivity mass is 27, and α uses ⟨√m⟩² = 31. Summed over the polar modes, α is 20.69, and with a mean phonon of 62 meV the length √(ħ/2mω) is 1.4 Å. The polaron is bound by 2980 meV, and its mass is 170000. With the band's anisotropy, the coupling is taken to add to the polaron's mass as α = 24.18 would in a round band. By direction and band, the masses run from about 19 to 100 or more, so one mass stands for them only roughly. The polaron's binding and mass are unsure, since so strongly coupled a carrier may well trap itself and hop, which a large polaron's model doesn't describe. None of these numbers for the holes counts as a value, since the crystal would distort, and since in r²SCAN another valley at Γ, or a flat stretch of the band, lies within 0.05 eV of their edge, and the model leaves that out.", "The remaining notes are on the crystal's structure and ground state.", "The crystal lies 97 meV per atom above another structure of this formula, one built by analogy with a form of MgSO₄, in space group Cmcm.", "Another structure of this formula, a measured one (COD 9009831) in space group Pnma, lies 94 meV per atom below the crystal."]}, "run_times": {"this_property": ["r²SCAN DFPT Γ-point phonons, permittivity and Born charges with their ground state (6 atoms, 4×4×4 k-mesh, further k-points of its own for the field's response): 24 s on 4 vCPUs (AMD EPYC).", "r²SCAN single point with band energies, 4 runs (6 atoms, 4×4×4 k-mesh): from 5 s (bands at 2 k-points) to 8 s (bands at 49 k-points) on 4 vCPUs (AMD EPYC), summing to 25 s.", "Together these used 3.3 vCPU-minutes."]}}